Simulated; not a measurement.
{"formula": "Cu5F8", "space_group": "C2/m", "property": "altermagnetism and spin splitting", "method": {"name": "r²SCAN+U (U = 3 eV on Cu)", "program": "dft", "known_error": "Its classing of a given order agreed with a second analysis for all 137 antiferromagnets in our tests, so it is as sure as the calculated order and structure."}, "notes": ["These values belong to the calculated collinear order, which may well not be the real one, and another order would have others.", "The remaining notes are on the crystal's structure and ground state.", "In our tests on five chlorides and bromides, the gap in r²SCAN with a U was up to 1.5 eV too narrow. We have tested no fluoride, whose gap may be several eV too narrow.", "r²SCAN+U can choose the wrong magnetic order, or give one to a crystal that really has none."], "caution": "The crystal's structure or ground state is in some doubt; see the notes after the results.", "values": {"is_altermagnet": false, "largest_spin_moment_within_a_sphere_μB": 0.78}, "structure": {"cell": {"a": 9.025, "b": 6.008, "c": 7.149, "beta": 126.73}, "sites": [["Cu", "2a", 0, 0, 0], ["Cu", "4h", 0, 0.2516, 0.5], ["Cu", "4i", 0.3464, 0, -0.0264], ["F", "4i", 0.1731, 0, 0.6206], ["F", "4i", 0.3273, 0, 0.3514], ["F", "8j", 0.0431, 0.2183, 0.8441]], "relaxed_in": "r²SCAN+U (U = 3 eV on Cu)", "starting_structure": "a calculated one from the Alexandria database"}, "ground_state": {"method": "r²SCAN+U", "program": "dft", "energy_above_hull_meV_per_atom": 109, "magnetic_order": "antiferromagnetic", "kind_of_order_is_decided_in_this_method": false}, "notes_on_the_results": {"notes": ["In the calculated order, spins are parallel out to 2.98 Å, and opposed in all of the Cu2–Cu2 pairs at 3.02 Å and in half of the Cu1–Cu2 pairs at 3.88 Å. An element's sites are numbered as they come in the structure. The real crystal's pattern can be another.", "It isn't an altermagnet, since a translation takes one spin's atoms to the other's, which makes the two spins' bands the same at every k-point. None of the orders that were searched is one.", "The remaining notes are on the crystal's structure and ground state.", "The crystal's relaxation moved far from the starting structure.", "Started from a learned potential's guess instead, DFT relaxes the crystal into another form, with space group P-1 and 12.10 Å³ per atom, which is 11 meV per atom lower, and which the energy above the hull doesn't count.", "The lowest calculated mixture of competing phases rests on the fitted energy of Cu, with which that metal's compounds are usually off by 0.1 eV for each of its atoms, and seldom by over 0.3. Alloys and other metal-rich compounds of Cu are left out in r²SCAN+U, and one of them might lower the mixture.", "The magnetic order is undecided, since the lowest states are too close to rank with confidence.", "The gap depends on the order: in r²SCAN+U and on the same k-points, another state, with a net moment of 3.0 μB per formula unit, has a gap that is 0.13 eV narrower."]}}